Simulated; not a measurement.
{"formula": "V2O5", "space_group": "Fdd2", "property": "Seebeck coefficient against doping and temperature", "of": {"carriers": "holes"}, "method": {"name": "Boltzmann equation at a constant relaxation time, on r²SCAN's bands with spin–orbit coupling", "program": "The DFT code and BoltzTraP2 26.3.1", "known_error": "In our only tests with gaps over 1 eV in r²SCAN, on three oxides and TiCoSb, whose gaps reach 2.2 eV, it fell short of all 14 measured coefficients, typically by a third. Our checks add no k-points between the lines that a note describes, so a value can occasionally be off by several times what they show, above all where many bands cross near an edge, as in a supercell."}, "notes": ["Each mass is that of one parabolic band with as many holes and the same conductivity or Seebeck coefficient.", "The values without an axis are for grains of all orientations side by side.", "While one sign of carrier conducts, the coefficient depends on how the relaxation time changes with energy, and not on its length. The second set of values has scattering in proportion to the density of states, which in doped crystals missed measurements by more, nearly always falling short, and sometimes had the wrong sign.", "Doping only moves the Fermi level in the static crystal's bands, which is crude at 10²¹ per cm³. Phonon drag and polarons are left out, and whether the crystal can be so doped or so heated isn't calculated.", "The remaining notes are on the crystal's structure and ground state.", "In our tests on thirteen oxides of pentavalent V, the gap in r²SCAN was from 13% narrower than the measured one to 30% wider, and more often wider."], "caution": "Some of these results are doubtful; see the notes after them.", "structure": {"cell": {"a": 10.146, "b": 19.975, "c": 5.525}, "sites": [["V", "16b", 0.0423, 0.0802, 0], ["O", "8a", 0, 0, 0.1127], ["O", "16b", 0.1018, 0.372, 0.4539], ["O", "16b", 0.1345, 0.3213, 0.0006]], "relaxed_in": "r²SCAN", "starting_structure": "a calculated one from the Alexandria database"}, "values": {"net_doping_per_cm3": [1e+18, 1e+19, 1e+20, 1e+21], "seebeck_coefficient_microvolt_per_K": {"300 K": [789, 590, 393, 199], "600 K": [842, 644, 445, 246], "900 K": [870, 672, 473, 274]}, "seebeck_coefficient_with_scattering_by_density_of_states_microvolt_per_K": {"300 K": [741, 543, 346, 164], "600 K": [828, 630, 432, 237], "900 K": [867, 668, 470, 273]}, "seebeck_coefficient_by_axis_microvolt_per_K": {"a": {"300 K": [817, 618, 420, 223], "600 K": [857, 658, 460, 260], "900 K": [873, 675, 476, 276]}, "b": {"300 K": [753, 555, 358, 174], "600 K": [851, 653, 455, 262], "900 K": [911, 712, 514, 319]}, "c": {"300 K": [778, 580, 382, 186], "600 K": [825, 627, 428, 228], "900 K": [854, 656, 457, 258]}}, "conductivity_over_relaxation_time_1e18_per_ohm_m_s": {"300 K": [0.0025, 0.025, 0.24, 2.3], "600 K": [0.0018, 0.018, 0.18, 1.8], "900 K": [0.0015, 0.015, 0.15, 1.4]}, "conductivity_over_relaxation_time_by_axis_1e18_per_ohm_m_s": {"a": {"300 K": [0.0027, 0.027, 0.27, 2.7], "600 K": [0.0024, 0.024, 0.24, 2.4], "900 K": [0.002, 0.02, 0.2, 2.0]}, "b": {"300 K": [0.00099, 0.0099, 0.097, 0.81], "600 K": [0.00065, 0.0065, 0.065, 0.61], "900 K": [0.00059, 0.0059, 0.059, 0.58]}, "c": {"300 K": [0.0037, 0.037, 0.37, 3.5], "600 K": [0.0025, 0.025, 0.25, 2.3], "900 K": [0.0018, 0.018, 0.18, 1.7]}}, "fermi_level_below_the_valence_band_top_eV": {"300 K": [-0.18, -0.12, -0.06, 0.01], "600 K": [-0.41, -0.29, -0.17, -0.04], "900 K": [-0.65, -0.47, -0.29, -0.11]}, "conductivity_mass_in_electron_masses": {"300 K": [11, 11, 12, 12], "600 K": [15, 15, 15, 16], "900 K": [19, 19, 19, 20]}, "seebeck_mass_in_electron_masses": {"300 K": [9.8, 9.8, 9.8, 9.5], "600 K": [7.4, 7.4, 7.4, 7.1], "900 K": [6.2, 6.2, 6.1, 6.0]}, "highest_power_factor_over_relaxation_time_1e10_W_per_m_K2_s": {"300 K": 9.3, "600 K": 11, "900 K": 11}, "doping_at_that_power_factor_per_cm3": {"300 K": 1e+21, "600 K": 1e+21, "900 K": 1e+21}, "seebeck_coefficient_at_that_power_factor_microvolt_per_K": {"300 K": 199, "600 K": 246, "900 K": 274}, "gap_of_these_bands_eV": 3.19}, "ground_state": {"method": "r²SCAN", "program": "dft", "energy_above_hull_meV_per_atom": 52, "magnetic_order": "none"}, "notes_on_the_results": {"notes": ["The holes are so heavy that they may hop rather than move in bands, which the calculation assumes.", "The bands have a gap of 3.19 eV, against a gap of 3.19 eV without spin–orbit coupling.", "Within 0.3 eV of their top, the valence bands have maxima at Γ (one valley), at the zone-boundary point k = (0, 1, 0) (one valley, 0.04 eV lower), at a point near k = (1, 0, 0.36) (2 valleys, 0.12 eV lower), at Γ (one valley, 0.20 eV lower) and further off at other points. Here k is in the reciprocal axes of the conventional cell. Valleys with a barrier of under 15 meV between them count as one. Where two bands cross, the interpolation can make the crossing look like a valley.", "The sums count the calculated bands' states within 1.2 eV of the band edges, with BoltzTraP2's limit on the Fermi function's argument (fd._FD_XMAX) set to 60. For the second set, our script finds the mean squared velocity at each energy in bins of 0.005 meV, on up to eight randomly shifted k-meshes.", "BoltzTraP2 interpolated the bands from 734 k-points that symmetry leaves distinct, and misses further points near the edges by about 1 meV. The crystal's lattice planes lie up to 10.0 Å apart, so each k-point near a band edge was put on a line of 16 across the zone, at right angles to those planes. As a check, the sums were repeated with lines of half as many, and with a Fourier series that is smoother from one line to the next, each time with other random shifts. That changes the given tables of Seebeck coefficients and conductivities by 3% or less, with a coefficient's size taken as at least 86 μV/K and at most 500.", "The highest power factor is sought among the dopings of 10¹⁷ to 10²¹ per cm³ that give the coefficient the carriers' own sign, and leave the Fermi level within 0.5 eV of the gap. At 300, 600 and 900 K it is still rising at one of those limits.", "The remaining notes are on the crystal's structure and ground state.", "The crystal lies 52 meV per atom above another structure of this formula, one from our own calculations in space group P4/n.", "Another structure of this formula, a measured one (COD 2020756) in space group Pmmn, lies 40 meV per atom below the crystal."]}, "run_times": {"this_property": ["r²SCAN+SOC single point with band energies, 2 runs (14 atoms, 48 k-points): 25 s (bands at 42 k-points) and 63 s (bands at 160 k-points) on 16 vCPUs (AMD EPYC).", "r²SCAN+SOC single point with band energies, 3 runs (14 atoms, 48 k-points): from 1.8 min (bands at 192 k-points) to 3.2 min (bands at 191 k-points) on 16 vCPUs (Intel Xeon), summing to 8.1 min.", "BoltzTraP2, band interpolation and Boltzmann transport, 3 runs (14 atoms, 34 bands): from 41 s (408 irreducible k-points) to 45 s (734 irreducible k-points) on 4 vCPUs (AMD EPYC), summing to 2.1 min.", "BoltzTraP2, band interpolation and search for valleys (14 atoms, 34 bands, 166 irreducible k-points): 3 s on 4 vCPUs (AMD EPYC).", "Together these used 2.7 vCPU-hours."]}}